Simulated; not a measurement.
{"formula": "C5H11NO5", "space_group": "Cc", "property": "band gap", "method": {"name": "HSE06, without phonons or spin–orbit coupling, but for the values that name the coupling", "program": "dft", "known_error": "In our tests on crystals of molecules or rare-gas atoms, HSE06's gap was 2 to 4.6 eV narrower than our G₀W₀'s and 3.8 narrower than one measured band gap, though 0.3 above one edge of absorption."}, "notes": ["HSE06's band edges were sought on its k-mesh, at points where the ground state's bands lie at or near their edges, and where its own levels pointed to a narrower gap. So a place that symmetry doesn't fix is usually taken from those bands, and is only rough.", "Coordinates of k are in the reciprocal axes of the conventional cell."], "values": {"band_gap_eV": 6.93, "gap_type": "indirect, but nearly direct", "valence_top_at": "zone-boundary point k = (0.5, 0.5, −0.5)", "conduction_bottom_at": "near k = (0.33, 0, −0.17)", "least_direct_gap_eV": 6.96, "least_direct_gap_at": "zone-boundary point k = (0.5, 0.5, −0.5)", "band_gap_with_spin_orbit_eV": 6.93}, "structure": {"cell": {"a": 9.204, "b": 10.553, "c": 7.815, "beta": 112.62}, "sites": [["C", "4a", 0, 0.035, 0], ["C", "4a", 0.0672, 0.2638, 0.0188], ["C", "4a", 0.0754, 0.3165, 0.2043], ["C", "4a", 0.1219, 0.3121, 0.7374], ["C", "4a", 0.16, 0.3463, 0.9374], ["H", "4a", 0.051, 0.0594, 0.5163], ["H", "4a", 0.1275, 0.4457, 0.9404], ["H", "4a", 0.1924, 0.1095, 0.9633], ["H", "4a", 0.2022, 0.117, 0.1805], ["H", "4a", 0.193, 0.323, 0.5374], ["H", "4a", 0.2864, 0.338, 1.0165], ["H", "4a", 0.3685, 0.0292, 0.4848], ["H", "4a", 0.3737, 0.056, 0.8237], ["H", "4a", 0.4172, 0.4507, 0.3582], ["H", "4a", 0.4406, 0.4521, 0.5952], ["H", "4a", 0.4442, 0.2392, 0.4236], ["O", "4a", 0.007, 0.2489, 0.647], ["O", "4a", 0.1725, 0.2667, 0.3489], ["O", "4a", 0.2233, 0.3562, 0.6706], ["O", "4a", 0.3006, 0.014, 0.8696], ["O", "4a", 0.4861, 0.0916, 0.6955], ["N", "4a", 0.1272, 0.1307, 0.0434]], "relaxed_in": "r²SCAN+rVV10", "starting_structure": "a measured one from the Crystallography Open Database"}, "ground_state": {"method": "r²SCAN+rVV10", "program": "dft", "energy_above_hull_meV_per_atom": 112, "band_gap_eV": 5.6, "magnetic_order": "none"}, "notes_on_the_results": {"notes": ["Spin–orbit coupling doesn't change the gap in r²SCAN on this structure, and so is taken not to change HSE06's."]}, "run_times": {"this_property": ["HSE06 single point with band energies (44 atoms, 18 k-points, bands at 6 k-points): 28 s on 16 vCPUs (AMD EPYC).", "r²SCAN single point, 2 runs (44 atoms): 7 s (36 k-points) and 13 s (120 k-points) on 16 vCPUs (AMD EPYC).", "r²SCAN single point with band energies, 3 runs (44 atoms, 36 k-points): from 9 s (bands at 26 k-points) to 19 s (bands at 60 k-points) on 16 vCPUs (AMD EPYC), summing to 47 s.", "r²SCAN+SOC single point with band energies (44 atoms, 36 k-points, with a search for the band edges over many further k-points): 44 s on 16 vCPUs (AMD EPYC).", "Together these used 37 vCPU-minutes.", "Of these, the runs added for a study of the band edges with spin–orbit coupling (methods run: r²SCAN, r²SCAN+SOC) used 30 vCPU-minutes.", "A calculation may also rest on runs that weren't added for it."]}}